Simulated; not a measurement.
{"formula": "Na2Au2Zn", "space_group": "Immm", "property": "relaxed structure and formation energy", "method": {"name": "r²SCAN", "program": "dft", "known_error": "On alloys and other crystals with few anions or none in our tests, it missed measured formation enthalpies by 0.05 eV per atom and volumes by 1.5% on average. Its competing phases and elements may have used any of our builds. Put on one zero, their energies agreed within 0.13 meV per atom in nine of ten, but about one magnetic run in fifty ended in another state."}, "notes": ["A learned potential took the relaxation's first steps, and DFT finished it. No distortion of lower symmetry was looked for, except any that an order of spins or orbitals brings, so the crystal may be unstable against one.", "The values with spin–orbit coupling rest on a further run, with no atom moved. All the others leave it out.", "The hull is built from a list of measured and predicted phases of these elements, in the same method. Most of those were relaxed by a learned potential and then loosely by DFT, which in a few left the potential's cell as it was.", "In our tests the cohesive energies of 22 transition metals missed by 0.4 eV per atom on average, and a compound carries its elements' errors in proportion.", "The states at the Fermi level are averaged over about 0.1 eV.", "The formation energy is relative to bcc Na, fcc Au and hcp Zn.", "Our list of phases has no other structure of this formula, so none was compared."], "values": {"formation_energy_eV_per_atom": -0.332, "energy_above_hull_meV_per_atom": 4, "cohesive_energy_eV_per_atom": 2.43, "band_gap_eV": 0.0, "states_at_fermi_level_per_eV_per_atom": 0.29, "unenhanced_sommerfeld_coefficient_mJ_per_K2_per_mol_of_atoms": 0.67, "density_g_per_cm3": 7.81, "volume_Å3_per_atom": 21.48, "magnetic_order": "none", "formation_energy_with_spin_orbit_eV_per_atom": -0.336, "band_gap_with_spin_orbit_eV": 0.0, "states_at_fermi_level_with_spin_orbit_per_eV_per_atom": 0.29, "dimensions_of_bonding": 3, "is_polar": false, "nearest_neighbours_Å": {"Au–Zn": 2.59, "Na–Au": 3.08}, "neighbours": {"Na": "6 Au (2 at 3.08 and 4 at 3.10 Å), 4 Zn (2 at 3.28 and 2 at 3.49 Å) and 5 Na (1 at 3.54 and 4 at 3.64 Å)", "Au": "2 Zn at 2.59 Å, 2 Au at 2.68 and 2.83 Å and 6 Na (2 at 3.08 and 4 at 3.10 Å)", "Zn": "4 Au at 2.59 Å and 8 Na (4 at 3.28 and 4 at 3.49 Å) [distorted icosahedron]"}, "lowest_mixture_of_other_formulas": [{"formula": "NaAuZn", "space_group": "Pnma", "share_of_atoms": 0.45, "formation_energy_eV_per_atom": -0.309, "structure_is_from": "Alexandria"}, {"formula": "Na2Au3Zn", "space_group": "R-3m", "share_of_atoms": 0.3, "formation_energy_eV_per_atom": -0.386, "structure_is_from": "Alexandria"}, {"formula": "Na3Au2", "space_group": "C2/c", "share_of_atoms": 0.25, "formation_energy_eV_per_atom": -0.326, "structure_is_by_analogy": true}], "energy_above_that_mixture_meV_per_atom": 4}, "structure": {"cell": {"a": 4.328, "b": 5.514, "c": 9}, "sites": [["Na", "4i", 0, 0, 0.3036], ["Au", "4g", 0, 0.2566, 0], ["Zn", "2b", 0, 0.5, 0.5]], "relaxed_in": "r²SCAN", "before_relaxation": {"source": "a calculated one from the Alexandria database", "space_group": "Immm", "cell": {"a": 4.414, "b": 5.545, "c": 9.178}, "sites": [["Na", "4i", 0, 0, 0.3037], ["Au", "4g", 0, 0.2565, 0], ["Zn", "2b", 0, 0.5, 0.5]]}}, "notes_on_the_results": {"notes": ["The relaxed crystal is itself among the listed phases, one from Alexandria.", "No lower state came from starting with parallel spins."]}, "run_times": {"relaxation_and_ground_state": ["The learned potential PET-MAD, first guess at the structure, which DFT may not use (5 atoms): 13 s on 4 vCPUs (AMD EPYC).", "r²SCAN single point, 5 runs (5 atoms): from 7 s (300 k-points, light settings) to 18 s (864 k-points) on 4 vCPUs (Intel Xeon), summing to 54 s.", "r²SCAN relaxation (5 atoms, 432 k-points, 4 steps): 11 s on 4 vCPUs (Intel Xeon).", "r²SCAN single point with band energies (5 atoms, 480 k-points, bands at 313 k-points): 21 s on 4 vCPUs (Intel Xeon).", "r²SCAN single point with density of states (5 atoms, 245 k-points, 1,960-point k-mesh for the density of states): 16 s on 4 vCPUs (Intel Xeon).", "r²SCAN+SOC single point with density of states (5 atoms, 245 k-points, 1,960-point k-mesh for the density of states): 17 s on 16 vCPUs (Intel Xeon).", "Together these used 12 vCPU-minutes."]}}